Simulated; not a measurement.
{"formula": "BaBSe3", "space_group": "P2_1/c", "property": "band gap under pressure", "method": {"name": "r²SCAN+rVV10, from cells of slightly less and more volume with the shape and atoms relaxed, at 0 K", "program": "dft", "known_error": "In our tests of r²SCAN on nine mostly stiff crystals without moments, the gap's dE/d ln V was on average 1.0 eV from the measured one and its dE/dP 7 meV per GPa, though a soft crystal's error per GPa can be many times that."}, "notes": ["The remaining notes are on the crystal's structure and ground state.", "The gap in r²SCAN+rVV10 is typically 20 to 30% too narrow, by our tests."], "caution": "Some of these results are doubtful; see the notes after them.", "structure": {"cell": {"a": 8.208, "b": 6.921, "c": 12.024, "beta": 127.72}, "sites": [["Ba", "4e", 0.2249, 0.2126, 0.1441], ["B", "4e", 0.3131, 0.7169, 0.491], ["Se", "4e", 0.1463, 0.5212, 0.3539], ["Se", "4e", 0.2637, 0.7, 0.123], ["Se", "4e", 0.4386, 0.1655, 0.4836]], "relaxed_in": "r²SCAN+rVV10", "starting_structure": "a calculated one from the Alexandria database"}, "values": {"gap_slope_with_pressure_meV_per_GPa": -16.3, "gap_slope_with_log_volume_eV": 0.46, "least_direct_gap_slope_with_log_volume_eV": 0.81, "hydrostatic_bulk_modulus_GPa": 28.4}, "ground_state": {"method": "r²SCAN+rVV10", "program": "dft", "energy_above_hull_meV_per_atom": 59, "band_gap_eV": 1.53, "magnetic_order": "none"}, "notes_on_the_results": {"notes": ["With 2% less and more volume (steps of 0.02 in ln V), and the shape and atoms relaxed, the pressure changes by +0.60 and −0.54 GPa, which is a bulk modulus of 28.4 GPa. Each 1% of volume changes a by 0.09%, b by 0.44% and c by 0.35%, and the angles too.", "The r²SCAN+rVV10 gap changes by −10 meV when squeezed and by +9 meV when stretched, so dE/d ln V is 0.46 eV and dE/dP is −16.3 meV per GPa.", "The least direct gap changes by −16 meV when squeezed and by +16 meV when stretched, so its dE/d ln V is 0.81 eV and its dE/dP is −28.5 meV per GPa.", "A slope of under 1 eV in the volume is within the method's error, so even its sign is unsure."]}, "run_times": {"this_property": ["r²SCAN+rVV10 relaxation in a fixed cell, 9 runs (20 atoms, 72 k-points): from 29 s (5 steps) to 82 s (8 steps) on 16 vCPUs, summing to 7.1 min.", "r²SCAN+rVV10 single point with band energies, 3 runs (20 atoms, 24 k-points): from 10 s (bands at 42 k-points) to 12 s (bands at 39 k-points) on 16 vCPUs (AMD EPYC), summing to 33 s.", "Together these used 2.0 vCPU-hours."]}}